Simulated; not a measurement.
{"material": "amorphous Ti₀.₇Al₀.₃O₁.₁₃N₀.₄₈ on GaN", "family": "amorphous insulators on GaN and silicon carbide", "design": {"channel": "GaN", "host": "Ti", "guest": "Al", "share": 0.3, "nitrogen": 0.3}, "what": "one periodic stack of amorphous Ti₀.₇Al₀.₃O₁.₁₃N₀.₄₈ and GaN(0001), with two interfaces", "formula": "Al14Ga120Ti32H18N144O58", "method": "Quenched from the melt with the learned potential PET-MAD, and partly relaxed in r²SCAN with the channel's inner planes held. The barriers use this stack's line-up, HSE06 edges for the channel, and dielectric-dependent PBE0 edges for the vibrating glass. The channel is two mirrored halves, whose backs are capped with hydrogen and face each other across a gap.", "check_against_measurements": {"summary": "Barriers for holes were compared with 18 photoemission values from three groups, mostly of simple oxides on GaN. A change of insulator within one group's values was 0.63 eV off, against 1.03 eV for predicting no change, but among the metal oxides alone it was hardly better than predicting no change. Barriers for electrons failed the same check (1.6 eV off, no better than no change), and oxynitrides, the interface's own dipole and the other properties are unchecked.", "properties": {"barrier for holes": {"bar": "missed, with an error in a change of 0.63 eV, where 0.5 was allowed and predicting no change gives 1.03", "least_change_taken_as_resolved": "0.65 eV"}}, "failed": {"barrier for electrons": "an error in a change of 1.63 eV, against a bar of 0.50 and 1.60 for predicting no change"}}, "known_limit": "Against 12 measured cases on GaN and SiC, ten of this method's conduction edges were within about 0.8 eV, as often high as low. MgO's was about 3 eV too low, and that of an oxide of Al and Ti 1.5 eV too high. So a change in the barrier for electrons between insulators was no better than predicting none.", "caveats": ["By our own rule, a cell is partly crystallised if its cations' strongest Bragg peak is over half a perfect crystal's. Glassy ones have 0.15 to 0.4 of it, and some lie between.", "The hybrid's gaps of these glasses can miss those of real films by about 2 eV either way. Silica's is 9.9 eV against a measured 8.9 (Afanas'ev and Stesmans, 2000), and MgO's barriers on GaN are 2.3 eV for holes and 0.1 for electrons, against a measured 1.2 and 2.8 (Supardan and colleagues, 2019)."], "why_null": "On GaN, this method put the conduction edge about 3 eV too low for MgO, and 1.5 eV too high for an oxide of Al and Ti, so it gives no barrier for electrons for insulators like those.", "against_photoemission": "This very pair wasn't compared. In the check's TiO₂ on GaN, the insulator's conduction edge over the channel's valence edge is 0.53 eV above one group's measured value, and the barrier for holes is 0.34 eV above one group's measured value. Nitrogen moves the valence edge, and this design may miss by another amount.", "quench_ps": 13.8, "partly_crystallised": false, "strongest_bragg_peak_of_the_cations": 0.379, "barriers_ev": {"electrons": null, "holes": 0.075}, "r2scan_gap_at_one_k_point_ev": 2.252, "largest_force_left_ev_angstrom": 0.095, "structure_from_learned_potential": {"lattice_angstrom": [[9.567, 5.524, 0.0], [-9.567, 5.524, 0.0], [0.0, 0.0, 45.63]], "sites_fractional": [["Ga", 0.0014, 0.4996, 0.6159], ["Ga", 0.1676, 0.835, 0.6149], ["Ga", 0.003, 0.0048, 0.6128], ["Ga", 0.1684, 0.3358, 0.6145], ["Ga", 0.3381, 0.6692, 0.6177], ["Ga", 0.3334, 0.1706, 0.6143], ["Ga", 0.5108, 0.5084, 0.615], ["Ga", 0.6711, 0.8362, 0.6138], ["Ga", 0.4949, 0.9976, 0.6168], ["Ga", 0.6702, 0.3332, 0.6132], ["Ga", 0.8393, 0.6729, 0.616], ["Ga", 0.836, 0.1701, 0.6127], ["N", 0.1699, 0.6684, 0.6019], ["N", 0.333, 0.0036, 0.6012], ["N", 0.1693, 0.1704, 0.6], ["N", 0.3393, 0.5031, 0.6023], ["N", 0.5015, 0.8351, 0.6014], ["N", 0.5024, 0.337, 0.6008], ["N", 0.6732, 0.6707, 0.6001], ["N", 0.8361, 0.0034, 0.5997], ["N", 0.6642, 0.1625, 0.6011], ["N", 0.8364, 0.5037, 0.6017], ["N", 0.0032, 0.837, 0.6003], ["N", 0.0028, 0.3362, 0.5999], ["Ga", 0.1675, 0.6667, 0.5588], ["Ga", 0.3333, 0.0003, 0.5582], ["Ga", 0.1674, 0.1675, 0.5575], ["Ga", 0.3345, 0.5011, 0.5587], ["Ga", 0.4996, 0.8335, 0.5586], ["Ga", 0.5, 0.334, 0.5579], ["Ga", 0.6677, 0.6671, 0.5577], ["Ga", 0.8336, 0.0002, 0.5573], ["Ga", 0.6654, 0.1649, 0.558], ["Ga", 0.8343, 0.5013, 0.5584], ["Ga", 0.0004, 0.8334, 0.5578], ["Ga", 0.0005, 0.3341, 0.5576], ["N", 0.0, 0.5, 0.5439], ["N", 0.1667, 0.8333, 0.5439], ["N", 0.0, 0.0, 0.5439], ["N", 0.1667, 0.3333, 0.5439], ["N", 0.3333, 0.6667, 0.5439], ["N", 0.3333, 0.1667, 0.5439], ["N", 0.5, 0.5, 0.5439], ["N", 0.6667, 0.8333, 0.5439], ["N", 0.5, 0.0, 0.5439], ["N", 0.6667, 0.3333, 0.5439], ["N", 0.8333, 0.6667, 0.5439], ["N", 0.8333, 0.1667, 0.5439], ["Ga", 0.0, 0.5, 0.5011], ["Ga", 0.1667, 0.8333, 0.5011], ["Ga", 0.0, 0.0, 0.5011], ["Ga", 0.1667, 0.3333, 0.5011], ["Ga", 0.3333, 0.6667, 0.5011], ["Ga", 0.3333, 0.1667, 0.5011], ["Ga", 0.5, 0.5, 0.5011], ["Ga", 0.6667, 0.8333, 0.5011], ["Ga", 0.5, 0.0, 0.5011], ["Ga", 0.6667, 0.3333, 0.5011], ["Ga", 0.8333, 0.6667, 0.5011], ["Ga", 0.8333, 0.1667, 0.5011], ["N", 0.1667, 0.6667, 0.487], ["N", 0.3333, 1.0, 0.487], ["N", 0.1667, 0.1667, 0.487], ["N", 0.3333, 0.5, 0.487], ["N", 0.5, 0.8333, 0.487], ["N", 0.5, 0.3333, 0.487], ["N", 0.6667, 0.6667, 0.487], ["N", 0.8333, 1.0, 0.487], ["N", 0.6667, 0.1667, 0.487], ["N", 0.8333, 0.5, 0.487], ["N", 0.0, 0.8333, 0.487], ["N", 1.0, 0.3333, 0.487], ["Ga", 0.1667, 0.6667, 0.4441], ["Ga", 0.3333, 1.0, 0.4441], ["Ga", 0.1667, 0.1667, 0.4441], ["Ga", 0.3333, 0.5, 0.4441], ["Ga", 0.5, 0.8333, 0.4441], ["Ga", 0.5, 0.3333, 0.4441], ["Ga", 0.6667, 0.6667, 0.4441], ["Ga", 0.8333, 1.0, 0.4441], ["Ga", 0.6667, 0.1667, 0.4441], ["Ga", 0.8333, 0.5, 0.4441], ["Ga", 0.0, 0.8333, 0.4441], ["Ga", 1.0, 0.3333, 0.4441], ["N", 0.0, 0.5, 0.4301], ["N", 0.1667, 0.8333, 0.4301], ["N", 0.0, 0.0, 0.4301], ["N", 0.1667, 0.3333, 0.4301], ["N", 0.3333, 0.6667, 0.4301], ["N", 0.3333, 0.1667, 0.4301], ["N", 0.5, 0.5, 0.4301], ["N", 0.6667, 0.8333, 0.4301], ["N", 0.5, 0.0, 0.4301], ["N", 0.6667, 0.3333, 0.4301], ["N", 0.8333, 0.6667, 0.4301], ["N", 0.8333, 0.1667, 0.4301], ["Ga", 0.0, 0.5, 0.3872], ["Ga", 0.1667, 0.8333, 0.3872], ["Ga", 0.0, 0.0, 0.3872], ["Ga", 0.1667, 0.3333, 0.3872], ["Ga", 0.3333, 0.6667, 0.3872], ["Ga", 0.3333, 0.1667, 0.3872], ["Ga", 0.5, 0.5, 0.3872], ["Ga", 0.6667, 0.8333, 0.3872], ["Ga", 0.5, 0.0, 0.3872], ["Ga", 0.6667, 0.3333, 0.3872], ["Ga", 0.8333, 0.6667, 0.3872], ["Ga", 0.8333, 0.1667, 0.3872], ["N", 0.1667, 0.6667, 0.3732], ["N", 0.3333, 1.0, 0.3732], ["N", 0.1667, 0.1667, 0.3732], ["N", 0.3333, 0.5, 0.3732], ["N", 0.5, 0.8333, 0.3732], ["N", 0.5, 0.3333, 0.3732], ["N", 0.6667, 0.6667, 0.3732], ["N", 0.8333, 1.0, 0.3732], ["N", 0.6667, 0.1667, 0.3732], ["N", 0.8333, 0.5, 0.3732], ["N", 0.0, 0.8333, 0.3732], ["N", 1.0, 0.3333, 0.3732], ["H", 0.3333, 1.0, 0.3508], ["H", 0.1667, 0.1667, 0.3508], ["H", 0.3333, 0.5, 0.3508], ["H", 0.5, 0.8333, 0.3508], ["H", 0.6667, 0.6667, 0.3508], ["H", 0.6667, 0.1667, 0.3508], ["H", 0.8333, 0.5, 0.3508], ["H", 0.0, 0.8333, 0.3508], ["H", 1.0, 0.3333, 0.3508], ["Ga", 0.9965, 0.4959, 0.9988], ["Ga", 0.1594, 0.8287, 0.9973], ["Ga", 0.9991, 0.9994, 0.0016], ["Ga", 0.17, 0.3329, 0.0011], ["Ga", 0.3273, 0.6657, 0.9998], ["Ga", 0.334, 0.1641, 0.9993], ["Ga", 0.5016, 0.501, 1.0], ["Ga", 0.6631, 0.829, 0.0002], ["Ga", 0.4929, 0.9919, 0.0012], ["Ga", 0.6605, 0.3276, 0.001], ["Ga", 0.8299, 0.6591, 0.0011], ["Ga", 0.8276, 0.1608, 0.0007], ["N", 0.1593, 0.6638, 0.0138], ["N", 0.3266, 0.9943, 0.0141], ["N", 0.1676, 0.1656, 0.0149], ["N", 0.3325, 0.5014, 0.0137], ["N", 0.4969, 0.828, 0.0145], ["N", 0.4974, 0.3314, 0.0146], ["N", 0.6672, 0.6658, 0.0146], ["N", 0.8302, 0.9957, 0.0143], ["N", 0.6624, 0.1614, 0.0141], ["N", 0.8288, 0.4929, 0.0147], ["N", 0.9949, 0.8298, 0.0135], ["N", 0.9986, 0.3286, 0.013], ["Ga", 0.1655, 0.6668, 0.0564], ["Ga", 0.3317, 0.9991, 0.0566], ["Ga", 0.1674, 0.1668, 0.0572], ["Ga", 0.3336, 0.5008, 0.0568], ["Ga", 0.4995, 0.8324, 0.0571], ["Ga", 0.4994, 0.3329, 0.057], ["Ga", 0.6668, 0.6665, 0.0571], ["Ga", 0.8327, 0.9991, 0.0571], ["Ga", 0.6661, 0.1661, 0.0571], ["Ga", 0.833, 0.499, 0.0571], ["Ga", 1.0, 0.8327, 0.0567], ["Ga", 1.0, 0.3332, 0.0565], ["N", 0.0, 0.5, 0.0709], ["N", 0.1667, 0.8333, 0.0709], ["N", 0.0, 0.0, 0.0709], ["N", 0.1667, 0.3333, 0.0709], ["N", 0.3333, 0.6667, 0.0709], ["N", 0.3333, 0.1667, 0.0709], ["N", 0.5, 0.5, 0.0709], ["N", 0.6667, 0.8333, 0.0709], ["N", 0.5, 0.0, 0.0709], ["N", 0.6667, 0.3333, 0.0709], ["N", 0.8333, 0.6667, 0.0709], ["N", 0.8333, 0.1667, 0.0709], ["Ga", 0.0, 0.5, 0.1138], ["Ga", 0.1667, 0.8333, 0.1138], ["Ga", 0.0, 0.0, 0.1138], ["Ga", 0.1667, 0.3333, 0.1138], ["Ga", 0.3333, 0.6667, 0.1138], ["Ga", 0.3333, 0.1667, 0.1138], ["Ga", 0.5, 0.5, 0.1138], ["Ga", 0.6667, 0.8333, 0.1138], ["Ga", 0.5, 0.0, 0.1138], ["Ga", 0.6667, 0.3333, 0.1138], ["Ga", 0.8333, 0.6667, 0.1138], ["Ga", 0.8333, 0.1667, 0.1138], ["N", 0.1667, 0.6667, 0.1279], ["N", 0.3333, 1.0, 0.1279], ["N", 0.1667, 0.1667, 0.1279], ["N", 0.3333, 0.5, 0.1279], ["N", 0.5, 0.8333, 0.1279], ["N", 0.5, 0.3333, 0.1279], ["N", 0.6667, 0.6667, 0.1279], ["N", 0.8333, 1.0, 0.1279], ["N", 0.6667, 0.1667, 0.1279], ["N", 0.8333, 0.5, 0.1279], ["N", 0.0, 0.8333, 0.1279], ["N", 1.0, 0.3333, 0.1279], ["Ga", 0.1667, 0.6667, 0.1708], ["Ga", 0.3333, 1.0, 0.1708], ["Ga", 0.1667, 0.1667, 0.1708], ["Ga", 0.3333, 0.5, 0.1708], ["Ga", 0.5, 0.8333, 0.1708], ["Ga", 0.5, 0.3333, 0.1708], ["Ga", 0.6667, 0.6667, 0.1708], ["Ga", 0.8333, 1.0, 0.1708], ["Ga", 0.6667, 0.1667, 0.1708], ["Ga", 0.8333, 0.5, 0.1708], ["Ga", 0.0, 0.8333, 0.1708], ["Ga", 1.0, 0.3333, 0.1708], ["N", 0.0, 0.5, 0.1848], ["N", 0.1667, 0.8333, 0.1848], ["N", 0.0, 0.0, 0.1848], ["N", 0.1667, 0.3333, 0.1848], ["N", 0.3333, 0.6667, 0.1848], ["N", 0.3333, 0.1667, 0.1848], ["N", 0.5, 0.5, 0.1848], ["N", 0.6667, 0.8333, 0.1848], ["N", 0.5, 0.0, 0.1848], ["N", 0.6667, 0.3333, 0.1848], ["N", 0.8333, 0.6667, 0.1848], ["N", 0.8333, 0.1667, 0.1848], ["Ga", 0.0, 0.5, 0.2277], ["Ga", 0.1667, 0.8333, 0.2277], ["Ga", 0.0, 0.0, 0.2277], ["Ga", 0.1667, 0.3333, 0.2277], ["Ga", 0.3333, 0.6667, 0.2277], ["Ga", 0.3333, 0.1667, 0.2277], ["Ga", 0.5, 0.5, 0.2277], ["Ga", 0.6667, 0.8333, 0.2277], ["Ga", 0.5, 0.0, 0.2277], ["Ga", 0.6667, 0.3333, 0.2277], ["Ga", 0.8333, 0.6667, 0.2277], ["Ga", 0.8333, 0.1667, 0.2277], ["N", 0.1667, 0.6667, 0.2417], ["N", 0.3333, 1.0, 0.2417], ["N", 0.1667, 0.1667, 0.2417], ["N", 0.3333, 0.5, 0.2417], ["N", 0.5, 0.8333, 0.2417], ["N", 0.5, 0.3333, 0.2417], ["N", 0.6667, 0.6667, 0.2417], ["N", 0.8333, 1.0, 0.2417], ["N", 0.6667, 0.1667, 0.2417], ["N", 0.8333, 0.5, 0.2417], ["N", 0.0, 0.8333, 0.2417], ["N", 1.0, 0.3333, 0.2417], ["H", 0.3333, 1.0, 0.2641], ["H", 0.1667, 0.1667, 0.2641], ["H", 0.3333, 0.5, 0.2641], ["H", 0.5, 0.8333, 0.2641], ["H", 0.6667, 0.6667, 0.2641], ["H", 0.6667, 0.1667, 0.2641], ["H", 0.8333, 0.5, 0.2641], ["H", 0.0, 0.8333, 0.2641], ["H", 1.0, 0.3333, 0.2641], ["Ti", 0.0733, 0.622, 0.7372], ["O", 0.5669, 0.6811, 0.6996], ["Ti", 0.3071, 0.8195, 0.937], ["O", 0.3964, 0.4993, 0.7565], ["Ti", 0.9443, 0.3326, 0.684], ["O", 0.6014, 0.4549, 0.7573], ["N", 0.5949, 0.6102, 0.9022], ["O", 0.8071, 0.6417, 0.8521], ["N", 0.4824, 0.9791, 0.9597], ["O", 0.2981, 0.6894, 0.9606], ["O", 0.2925, 0.0231, 0.8526], ["O", 0.6455, 0.3049, 0.6531], ["Al", 0.6342, 0.3033, 0.8332], ["O", 0.855, 0.5378, 0.9103], ["O", 0.1588, 0.3134, 0.6545], ["Ti", 0.5417, 0.7376, 0.8875], ["Ti", 0.6784, 0.9924, 0.8272], ["Al", 0.2966, 0.1575, 0.8319], ["N", 0.2094, 0.6203, 0.7614], ["Ti", 0.6616, 0.6578, 0.941], ["N", 0.1766, 0.0054, 0.6998], ["O", 0.0527, 0.6386, 0.8103], ["O", 0.833, 0.111, 0.8516], ["O", 0.6752, 0.9863, 0.6957], ["O", 0.6901, 0.7523, 0.7547], ["Al", 0.3537, 0.3427, 0.9457], ["O", 0.008, 0.0141, 0.6541], ["Al", 0.8914, 0.5883, 0.7955], ["O", 0.5923, 0.3831, 0.8651], ["O", 0.6567, 0.3144, 0.9588], ["O", 0.0113, 0.0022, 0.749], ["N", 0.272, 0.3425, 0.7105], ["Ti", 0.4465, 0.1406, 0.7744], ["Al", 0.9708, 0.1352, 0.7403], ["O", 0.0718, 0.4195, 0.8659], ["O", 0.8022, 0.3673, 0.8576], ["Ti", 0.4148, 0.3524, 0.7346], ["N", 0.6076, 0.8259, 0.8503], ["O", 0.83, 0.1289, 0.9599], ["N", 0.7997, 0.9619, 0.8032], ["Ti", 0.5347, 0.7964, 0.6791], ["O", 0.0833, 0.3014, 0.7564], ["O", 0.7915, 0.0745, 0.7497], ["N", 0.3449, 0.6682, 0.6598], ["Ti", 0.2202, 0.4202, 0.8478], ["N", 0.1445, 0.8411, 0.9555], ["N", 0.3262, 0.1834, 0.7538], ["Ti", 0.6385, 0.1092, 0.7238], ["N", 0.1191, 0.0039, 0.9043], ["O", 0.6821, 0.1735, 0.817], ["N", 0.0979, 0.4907, 0.7097], ["Ti", 0.2246, 0.9403, 0.8864], ["N", 0.3157, 0.9502, 0.7679], ["Al", 0.7783, 0.3079, 0.7858], ["O", 0.7399, 0.4275, 0.8058], ["O", 0.3591, 0.3425, 0.9077], ["Ti", 0.2146, 0.4456, 0.7371], ["O", 0.1467, 0.834, 0.656], ["Ti", 0.3747, 0.8223, 0.7671], ["Ti", 0.5102, 0.1342, 0.9391], ["Al", 0.5698, 0.5839, 0.7719], ["O", 0.9634, 0.4787, 0.9597], ["O", 0.4703, 0.063, 0.7086], ["O", 0.9478, 0.3622, 0.8027], ["O", 0.8802, 0.7897, 0.9172], ["Ti", 0.9187, 0.3009, 0.8439], ["O", 0.4612, 0.2152, 0.8135], ["Ti", 0.0028, 0.1793, 0.9447], ["O", 0.0296, 0.0355, 0.9605], ["O", 0.5261, 0.8969, 0.742], ["N", 0.5065, 0.5066, 0.9588], ["N", 0.8935, 0.499, 0.7572], ["Ti", 0.3139, 0.9473, 0.685], ["O", 0.9778, 0.1374, 0.9082], ["Al", 0.7787, 0.4998, 0.8746], ["Ti", 0.9773, 0.0645, 0.8253], ["Ti", 0.5187, 0.3361, 0.6682], ["O", 0.1494, 0.7567, 0.9036], ["O", 0.7285, 0.9102, 0.9048], ["O", 0.2575, 0.5396, 0.8158], ["Ti", 0.8323, 0.0189, 0.6752], ["O", 0.4378, 0.9579, 0.6559], ["O", 0.2323, 0.7737, 0.7052], ["Al", 0.811, 0.4624, 0.946], ["O", 0.4681, 0.8212, 0.9131], ["Al", 0.0158, 0.8729, 0.6728], ["O", 0.9186, 0.9202, 0.8544], ["O", 0.0375, 0.7815, 0.7412], ["Al", 0.7093, 0.6807, 0.678], ["N", 0.5814, 0.623, 0.8111], ["O", 0.872, 0.8606, 0.6987], ["O", 0.8542, 0.7254, 0.7946], ["Ti", 0.6727, 0.9026, 0.7678], ["O", 0.3409, 0.1989, 0.6557], ["N", 0.6356, 0.2146, 0.7573], ["Ti", 0.4661, 0.6822, 0.8255], ["O", 0.3179, 0.3137, 0.8491], ["O", 0.5726, 0.5183, 0.6554], ["Al", 0.1106, 0.5317, 0.7968], ["Al", 0.9952, 0.7221, 0.9259], ["O", 0.1834, 0.3244, 0.9588], ["O", 0.8627, 0.7133, 0.656], ["Ti", 0.1604, 0.2011, 0.6824], ["Ti", 0.8611, 0.7686, 0.734], ["O", 0.8077, 0.6182, 0.9601], ["Ti", 0.1734, 0.9941, 0.7416], ["N", 0.3411, 0.1726, 0.9574], ["N", 0.3961, 0.5741, 0.865], ["N", 0.9814, 0.1667, 0.7002], ["Ti", 0.7312, 0.435, 0.732], ["O", 0.6605, 0.8171, 0.9593], ["O", 0.3679, 0.0118, 0.9132], ["N", 0.7792, 0.6041, 0.713], ["O", 0.1337, 0.0721, 0.8135], ["N", 0.0073, 0.4816, 0.657], ["Ti", 0.9285, 0.947, 0.8953], ["Ti", 0.1751, 0.623, 0.6761], ["Ti", 0.4636, 0.4432, 0.8784], ["O", 0.0697, 0.2555, 0.8296], ["O", 0.5417, 0.3412, 0.7073], ["O", 0.7839, 0.2921, 0.7067], ["N", 0.6869, 0.8334, 0.6549], ["Ti", 0.7722, 0.7458, 0.8273], ["Al", 0.1748, 0.0193, 0.9436], ["O", 0.8478, 0.1704, 0.6537], ["Ti", 0.6412, 0.9652, 0.9312], ["O", 0.6468, 0.1222, 0.9173], ["N", 0.5129, 0.8495, 0.7972]]}, "structure_after_r2scan": {"lattice_angstrom": [[9.567, 5.524, 0.0], [-9.567, 5.524, 0.0], [0.0, 0.0, 45.63]], "sites_fractional": [["Ga", 0.0019, 0.5004, 0.6161], ["Ga", 0.1681, 0.8354, 0.6153], ["Ga", 0.0037, 0.0059, 0.6128], ["Ga", 0.1684, 0.3368, 0.6145], ["Ga", 0.339, 0.6706, 0.6177], ["Ga", 0.3337, 0.1725, 0.6142], ["Ga", 0.5118, 0.5094, 0.6147], ["Ga", 0.6713, 0.8378, 0.6139], ["Ga", 0.4948, 0.9998, 0.6168], ["Ga", 0.6703, 0.3339, 0.6131], ["Ga", 0.8398, 0.6742, 0.6157], ["Ga", 0.8366, 0.1712, 0.6131], ["N", 0.1705, 0.6693, 0.6019], ["N", 0.3322, 0.0045, 0.6012], ["N", 0.1695, 0.1718, 0.5998], ["N", 0.3399, 0.5041, 0.6024], ["N", 0.5018, 0.837, 0.6014], ["N", 0.503, 0.338, 0.6006], ["N", 0.674, 0.6724, 0.6], ["N", 0.837, 0.0049, 0.5999], ["N", 0.665, 0.1637, 0.601], ["N", 0.8367, 0.5045, 0.6017], ["N", 0.0046, 0.8383, 0.6003], ["N", 0.0028, 0.337, 0.5999], ["Ga", 0.1675, 0.667, 0.5589], ["Ga", 0.3332, 0.0004, 0.5584], ["Ga", 0.1672, 0.1675, 0.5575], ["Ga", 0.3345, 0.5012, 0.5588], ["Ga", 0.4996, 0.8337, 0.5587], ["Ga", 0.5, 0.3341, 0.5579], ["Ga", 0.6679, 0.6673, 0.5578], ["Ga", 0.8336, 0.0004, 0.5575], ["Ga", 0.6656, 0.1651, 0.5581], ["Ga", 0.8344, 0.5014, 0.5585], ["Ga", 0.0006, 0.8336, 0.5579], ["Ga", 0.0006, 0.3342, 0.5577], ["N", 0.0, 0.5, 0.5439], ["N", 0.1667, 0.8333, 0.5439], ["N", 0.0, 0.0, 0.5439], ["N", 0.1667, 0.3333, 0.5439], ["N", 0.3333, 0.6667, 0.5439], ["N", 0.3333, 0.1667, 0.5439], ["N", 0.5, 0.5, 0.5439], ["N", 0.6667, 0.8333, 0.5439], ["N", 0.5, 0.0, 0.5439], ["N", 0.6667, 0.3333, 0.5439], ["N", 0.8333, 0.6667, 0.5439], ["N", 0.8333, 0.1667, 0.5439], ["Ga", 0.0, 0.5, 0.5011], ["Ga", 0.1667, 0.8333, 0.5011], ["Ga", 0.0, 0.0, 0.5011], ["Ga", 0.1667, 0.3333, 0.5011], ["Ga", 0.3333, 0.6667, 0.5011], ["Ga", 0.3333, 0.1667, 0.5011], ["Ga", 0.5, 0.5, 0.5011], ["Ga", 0.6667, 0.8333, 0.5011], ["Ga", 0.5, 0.0, 0.5011], ["Ga", 0.6667, 0.3333, 0.5011], ["Ga", 0.8333, 0.6667, 0.5011], ["Ga", 0.8333, 0.1667, 0.5011], ["N", 0.1667, 0.6667, 0.487], ["N", 0.3333, 1.0, 0.487], ["N", 0.1667, 0.1667, 0.487], ["N", 0.3333, 0.5, 0.487], ["N", 0.5, 0.8333, 0.487], ["N", 0.5, 0.3333, 0.487], ["N", 0.6667, 0.6667, 0.487], ["N", 0.8333, 1.0, 0.487], ["N", 0.6667, 0.1667, 0.487], ["N", 0.8333, 0.5, 0.487], ["N", 0.0, 0.8333, 0.487], ["N", 1.0, 0.3333, 0.487], ["Ga", 0.1667, 0.6667, 0.4441], ["Ga", 0.3333, 1.0, 0.4441], ["Ga", 0.1667, 0.1667, 0.4441], ["Ga", 0.3333, 0.5, 0.4441], ["Ga", 0.5, 0.8333, 0.4441], ["Ga", 0.5, 0.3333, 0.4441], ["Ga", 0.6667, 0.6667, 0.4441], ["Ga", 0.8333, 1.0, 0.4441], ["Ga", 0.6667, 0.1667, 0.4441], ["Ga", 0.8333, 0.5, 0.4441], ["Ga", 0.0, 0.8333, 0.4441], ["Ga", 1.0, 0.3333, 0.4441], ["N", 0.0, 0.5, 0.4301], ["N", 0.1667, 0.8333, 0.4301], ["N", 0.0, 0.0, 0.4301], ["N", 0.1667, 0.3333, 0.4301], ["N", 0.3333, 0.6667, 0.4301], ["N", 0.3333, 0.1667, 0.4301], ["N", 0.5, 0.5, 0.4301], ["N", 0.6667, 0.8333, 0.4301], ["N", 0.5, 0.0, 0.4301], ["N", 0.6667, 0.3333, 0.4301], ["N", 0.8333, 0.6667, 0.4301], ["N", 0.8333, 0.1667, 0.4301], ["Ga", 0.0, 0.5, 0.3872], ["Ga", 0.1667, 0.8333, 0.3872], ["Ga", 0.0, 0.0, 0.3872], ["Ga", 0.1667, 0.3333, 0.3872], ["Ga", 0.3333, 0.6667, 0.3872], ["Ga", 0.3333, 0.1667, 0.3872], ["Ga", 0.5, 0.5, 0.3872], ["Ga", 0.6667, 0.8333, 0.3872], ["Ga", 0.5, 0.0, 0.3872], ["Ga", 0.6667, 0.3333, 0.3872], ["Ga", 0.8333, 0.6667, 0.3872], ["Ga", 0.8333, 0.1667, 0.3872], ["N", 0.1667, 0.6667, 0.3732], ["N", 0.3333, 1.0, 0.3732], ["N", 0.1667, 0.1667, 0.3732], ["N", 0.3333, 0.5, 0.3732], ["N", 0.5, 0.8333, 0.3732], ["N", 0.5, 0.3333, 0.3732], ["N", 0.6667, 0.6667, 0.3732], ["N", 0.8333, 1.0, 0.3732], ["N", 0.6667, 0.1667, 0.3732], ["N", 0.8333, 0.5, 0.3732], ["N", 0.0, 0.8333, 0.3732], ["N", 1.0, 0.3333, 0.3732], ["H", 0.3333, 1.0, 0.3508], ["H", 0.1667, 0.1667, 0.3508], ["H", 0.3333, 0.5, 0.3508], ["H", 0.5, 0.8333, 0.3508], ["H", 0.6667, 0.6667, 0.3508], ["H", 0.6667, 0.1667, 0.3508], ["H", 0.8333, 0.5, 0.3508], ["H", 0.0, 0.8333, 0.3508], ["H", 1.0, 0.3333, 0.3508], ["Ga", 0.9968, 0.496, 0.9989], ["Ga", 0.1594, 0.8276, 0.9971], ["Ga", 0.9996, 0.9988, 0.0015], ["Ga", 0.1703, 0.3325, 0.0008], ["Ga", 0.3274, 0.6652, 0.9996], ["Ga", 0.3343, 0.1638, 0.999], ["Ga", 0.5016, 0.5006, 0.9998], ["Ga", 0.6636, 0.8289, 0.0002], ["Ga", 0.4931, 0.9914, 0.0011], ["Ga", 0.6609, 0.3276, 0.0008], ["Ga", 0.8291, 0.6584, 0.0012], ["Ga", 0.8282, 0.1601, 0.0003], ["N", 0.1602, 0.6635, 0.0138], ["N", 0.327, 0.9939, 0.014], ["N", 0.1678, 0.1652, 0.0147], ["N", 0.3325, 0.5011, 0.0137], ["N", 0.4971, 0.8275, 0.0144], ["N", 0.498, 0.3312, 0.0145], ["N", 0.6668, 0.6655, 0.0147], ["N", 0.8309, 0.9955, 0.0143], ["N", 0.6631, 0.1613, 0.0138], ["N", 0.8288, 0.4925, 0.0148], ["N", 0.9949, 0.829, 0.0134], ["N", 0.9989, 0.3283, 0.0128], ["Ga", 0.1657, 0.6669, 0.0563], ["Ga", 0.3317, 0.9991, 0.0564], ["Ga", 0.1677, 0.1669, 0.0571], ["Ga", 0.3335, 0.5008, 0.0567], ["Ga", 0.4995, 0.8323, 0.057], ["Ga", 0.4995, 0.3329, 0.0569], ["Ga", 0.6668, 0.6666, 0.0571], ["Ga", 0.833, 0.9991, 0.057], ["Ga", 0.6662, 0.1661, 0.0569], ["Ga", 0.8329, 0.4989, 0.0571], ["Ga", 0.0, 0.8326, 0.0566], ["Ga", 0.0001, 0.3332, 0.0564], ["N", 0.0, 0.5, 0.0709], ["N", 0.1667, 0.8333, 0.0709], ["N", 0.0, 0.0, 0.0709], ["N", 0.1667, 0.3333, 0.0709], ["N", 0.3333, 0.6667, 0.0709], ["N", 0.3333, 0.1667, 0.0709], ["N", 0.5, 0.5, 0.0709], ["N", 0.6667, 0.8333, 0.0709], ["N", 0.5, 0.0, 0.0709], ["N", 0.6667, 0.3333, 0.0709], ["N", 0.8333, 0.6667, 0.0709], ["N", 0.8333, 0.1667, 0.0709], ["Ga", 0.0, 0.5, 0.1138], ["Ga", 0.1667, 0.8333, 0.1138], ["Ga", 0.0, 0.0, 0.1138], ["Ga", 0.1667, 0.3333, 0.1138], ["Ga", 0.3333, 0.6667, 0.1138], ["Ga", 0.3333, 0.1667, 0.1138], ["Ga", 0.5, 0.5, 0.1138], ["Ga", 0.6667, 0.8333, 0.1138], ["Ga", 0.5, 0.0, 0.1138], ["Ga", 0.6667, 0.3333, 0.1138], ["Ga", 0.8333, 0.6667, 0.1138], ["Ga", 0.8333, 0.1667, 0.1138], ["N", 0.1667, 0.6667, 0.1279], ["N", 0.3333, 1.0, 0.1279], ["N", 0.1667, 0.1667, 0.1279], ["N", 0.3333, 0.5, 0.1279], ["N", 0.5, 0.8333, 0.1279], ["N", 0.5, 0.3333, 0.1279], ["N", 0.6667, 0.6667, 0.1279], ["N", 0.8333, 1.0, 0.1279], ["N", 0.6667, 0.1667, 0.1279], ["N", 0.8333, 0.5, 0.1279], ["N", 0.0, 0.8333, 0.1279], ["N", 1.0, 0.3333, 0.1279], ["Ga", 0.1667, 0.6667, 0.1708], ["Ga", 0.3333, 1.0, 0.1708], ["Ga", 0.1667, 0.1667, 0.1708], ["Ga", 0.3333, 0.5, 0.1708], ["Ga", 0.5, 0.8333, 0.1708], ["Ga", 0.5, 0.3333, 0.1708], ["Ga", 0.6667, 0.6667, 0.1708], ["Ga", 0.8333, 1.0, 0.1708], ["Ga", 0.6667, 0.1667, 0.1708], ["Ga", 0.8333, 0.5, 0.1708], ["Ga", 0.0, 0.8333, 0.1708], ["Ga", 1.0, 0.3333, 0.1708], ["N", 0.0, 0.5, 0.1848], ["N", 0.1667, 0.8333, 0.1848], ["N", 0.0, 0.0, 0.1848], ["N", 0.1667, 0.3333, 0.1848], ["N", 0.3333, 0.6667, 0.1848], ["N", 0.3333, 0.1667, 0.1848], ["N", 0.5, 0.5, 0.1848], ["N", 0.6667, 0.8333, 0.1848], ["N", 0.5, 0.0, 0.1848], ["N", 0.6667, 0.3333, 0.1848], ["N", 0.8333, 0.6667, 0.1848], ["N", 0.8333, 0.1667, 0.1848], ["Ga", 0.0, 0.5, 0.2277], ["Ga", 0.1667, 0.8333, 0.2277], ["Ga", 0.0, 0.0, 0.2277], ["Ga", 0.1667, 0.3333, 0.2277], ["Ga", 0.3333, 0.6667, 0.2277], ["Ga", 0.3333, 0.1667, 0.2277], ["Ga", 0.5, 0.5, 0.2277], ["Ga", 0.6667, 0.8333, 0.2277], ["Ga", 0.5, 0.0, 0.2277], ["Ga", 0.6667, 0.3333, 0.2277], ["Ga", 0.8333, 0.6667, 0.2277], ["Ga", 0.8333, 0.1667, 0.2277], ["N", 0.1667, 0.6667, 0.2417], ["N", 0.3333, 1.0, 0.2417], ["N", 0.1667, 0.1667, 0.2417], ["N", 0.3333, 0.5, 0.2417], ["N", 0.5, 0.8333, 0.2417], ["N", 0.5, 0.3333, 0.2417], ["N", 0.6667, 0.6667, 0.2417], ["N", 0.8333, 1.0, 0.2417], ["N", 0.6667, 0.1667, 0.2417], ["N", 0.8333, 0.5, 0.2417], ["N", 0.0, 0.8333, 0.2417], ["N", 1.0, 0.3333, 0.2417], ["H", 0.3333, 1.0, 0.2641], ["H", 0.1667, 0.1667, 0.2641], ["H", 0.3333, 0.5, 0.2641], ["H", 0.5, 0.8333, 0.2641], ["H", 0.6667, 0.6667, 0.2641], ["H", 0.6667, 0.1667, 0.2641], ["H", 0.8333, 0.5, 0.2641], ["H", 0.0, 0.8333, 0.2641], ["H", 1.0, 0.3333, 0.2641], ["Ti", 0.0791, 0.6278, 0.7372], ["O", 0.5682, 0.6825, 0.6994], ["Ti", 0.3088, 0.8174, 0.9366], ["O", 0.4014, 0.5055, 0.7552], ["Ti", 0.9487, 0.3375, 0.684], ["O", 0.6053, 0.4593, 0.7565], ["N", 0.5965, 0.6104, 0.9022], ["O", 0.8027, 0.6418, 0.8526], ["N", 0.4841, 0.9782, 0.9596], ["O", 0.3004, 0.6884, 0.9602], ["O", 0.3004, 0.0279, 0.8523], ["O", 0.6439, 0.3067, 0.6529], ["Al", 0.6393, 0.3066, 0.8333], ["O", 0.8577, 0.5403, 0.9104], ["O", 0.1549, 0.3164, 0.6544], ["Ti", 0.545, 0.7381, 0.8869], ["Ti", 0.6829, 0.9953, 0.827], ["Al", 0.3024, 0.162, 0.8319], ["N", 0.2126, 0.6248, 0.7616], ["Ti", 0.6599, 0.6567, 0.9413], ["N", 0.1798, 0.0079, 0.6994], ["O", 0.0541, 0.6428, 0.8104], ["O", 0.8375, 0.1125, 0.8517], ["O", 0.6769, 0.9883, 0.6955], ["O", 0.6961, 0.7563, 0.7541], ["Al", 0.354, 0.3418, 0.9453], ["O", 0.0116, 0.0163, 0.6539], ["Al", 0.8929, 0.5926, 0.7959], ["O", 0.5949, 0.3825, 0.8658], ["O", 0.6579, 0.3148, 0.9586], ["O", 0.0161, 0.0077, 0.7486], ["N", 0.2773, 0.3469, 0.7095], ["Ti", 0.4527, 0.1463, 0.7745], ["Al", 0.9743, 0.1398, 0.7403], ["O", 0.0752, 0.4193, 0.8661], ["O", 0.8074, 0.3724, 0.8573], ["Ti", 0.4197, 0.3571, 0.7342], ["N", 0.6184, 0.8243, 0.8496], ["O", 0.8302, 0.1269, 0.9596], ["N", 0.805, 0.9674, 0.803], ["Ti", 0.5371, 0.7987, 0.6793], ["O", 0.088, 0.3062, 0.7557], ["O", 0.7944, 0.0768, 0.7493], ["N", 0.3452, 0.6774, 0.6597], ["Ti", 0.224, 0.4232, 0.8476], ["N", 0.1468, 0.8394, 0.9552], ["N", 0.3325, 0.1873, 0.7533], ["Ti", 0.6419, 0.1117, 0.7243], ["N", 0.1213, 0.9988, 0.9039], ["O", 0.6884, 0.1775, 0.817], ["N", 0.1019, 0.4971, 0.7093], ["Ti", 0.2309, 0.9419, 0.8859], ["N", 0.3227, 0.9563, 0.7686], ["Al", 0.7838, 0.3136, 0.7858], ["O", 0.7423, 0.4304, 0.8057], ["O", 0.3575, 0.34, 0.9074], ["Ti", 0.2192, 0.45, 0.7364], ["O", 0.1467, 0.8278, 0.6566], ["Ti", 0.3801, 0.8274, 0.7678], ["Ti", 0.5115, 0.1339, 0.9393], ["Al", 0.5742, 0.5883, 0.7709], ["O", 0.9649, 0.4838, 0.9598], ["O", 0.471, 0.0625, 0.7097], ["O", 0.9527, 0.3675, 0.8026], ["O", 0.882, 0.7879, 0.917], ["Ti", 0.9225, 0.3021, 0.8436], ["O", 0.4665, 0.2196, 0.8135], ["Ti", 0.0042, 0.1771, 0.9448], ["O", 0.0311, 0.0331, 0.9604], ["O", 0.5301, 0.8978, 0.7423], ["N", 0.5052, 0.5058, 0.9587], ["N", 0.8959, 0.5044, 0.7571], ["Ti", 0.3177, 0.9518, 0.6857], ["O", 0.9847, 0.1379, 0.9083], ["Al", 0.7807, 0.5012, 0.8748], ["Ti", 0.9827, 0.0668, 0.8254], ["Ti", 0.5197, 0.341, 0.6683], ["O", 0.1561, 0.7564, 0.9033], ["O", 0.7317, 0.91, 0.9048], ["O", 0.2606, 0.5438, 0.8159], ["Ti", 0.836, 0.0231, 0.6757], ["O", 0.4399, 0.9684, 0.6557], ["O", 0.2352, 0.7779, 0.7062], ["Al", 0.8119, 0.4654, 0.9462], ["O", 0.4716, 0.8232, 0.9125], ["Al", 0.0181, 0.8744, 0.6726], ["O", 0.923, 0.922, 0.8546], ["O", 0.0419, 0.787, 0.7414], ["Al", 0.7132, 0.6862, 0.6779], ["N", 0.5814, 0.625, 0.8101], ["O", 0.8727, 0.8618, 0.6983], ["O", 0.8539, 0.7283, 0.7952], ["Ti", 0.678, 0.906, 0.7676], ["O", 0.3404, 0.2075, 0.6552], ["N", 0.6414, 0.2176, 0.7574], ["Ti", 0.4701, 0.6848, 0.8253], ["O", 0.322, 0.3175, 0.8487], ["O", 0.5749, 0.5218, 0.655], ["Al", 0.1144, 0.5378, 0.7973], ["Al", 0.0016, 0.7249, 0.9247], ["O", 0.1841, 0.3222, 0.9588], ["O", 0.8648, 0.7177, 0.6554], ["Ti", 0.1654, 0.2065, 0.6817], ["Ti", 0.8665, 0.7718, 0.7336], ["O", 0.803, 0.6165, 0.9606], ["Ti", 0.1777, 0.0005, 0.7417], ["N", 0.3429, 0.1714, 0.957], ["N", 0.4003, 0.5772, 0.8648], ["N", 0.9843, 0.1681, 0.7001], ["Ti", 0.7372, 0.4386, 0.7313], ["O", 0.6617, 0.8172, 0.9593], ["O", 0.3709, 0.013, 0.9132], ["N", 0.7848, 0.608, 0.712], ["O", 0.14, 0.0761, 0.8134], ["N", 0.0072, 0.4867, 0.6572], ["Ti", 0.9289, 0.9455, 0.8953], ["Ti", 0.1746, 0.6328, 0.6758], ["Ti", 0.4655, 0.443, 0.8788], ["O", 0.0728, 0.2583, 0.8289], ["O", 0.5454, 0.344, 0.7072], ["O", 0.7889, 0.2971, 0.7068], ["N", 0.6878, 0.835, 0.6548], ["Ti", 0.7701, 0.7474, 0.8279], ["Al", 0.1762, 0.0169, 0.9433], ["O", 0.8503, 0.1734, 0.6539], ["Ti", 0.6434, 0.9653, 0.931], ["O", 0.6482, 0.1219, 0.9173], ["N", 0.5181, 0.8557, 0.7977]]}, "definitions": "The barrier for holes is the channel's valence edge less the insulator's, and that for electrons is the insulator's conduction edge less the channel's. By our own rule, the glass's valence edge passes over one filled level for every 20 anions, which in oxides usually puts it 0.2 to 0.7 eV under the highest, and with nitrogen can put it further. Its conduction edge passes over up to as many empty levels that are spread over fewer than ten atoms.", "run_times": ["r²SCAN and HSE06 on the channel's crystal (4 atoms): 11 s on 16 vCPUs (Intel Xeon).", "melt, quench and vibrations of the glass with PET-MAD, 6 runs (112 atoms): 1,492 to 2,085 s each on 4 vCPUs (AMD EPYC, Intel Xeon).", "r²SCAN relaxation of the glass in the DFT code, 6 runs (112 atoms): 224 to 932 s each on 16 vCPUs (Intel Xeon).", "levels of the glass in the DFT code, once with HSE06 and twice with dielectric-dependent PBE0, 6 runs (112 atoms): 419 to 773 s each on 16 vCPUs (Intel Xeon).", "melt and quench of the insulator on the channel with PET-MAD, 10 runs (296 atoms): 1,299 to 1,741 s each on 16 vCPUs (AMD EPYC).", "r²SCAN relaxation of the stack in the DFT code, 10 runs (386 atoms): 446 to 1,219 s each on 16 vCPUs (Intel Xeon)."]}